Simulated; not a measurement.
{"formula": "Ti2PdCu3", "space_group": "C2/c", "property": "orbital make-up of the electronic states", "method": {"name": "r²SCAN, with Löwdin's projections of the states", "program": "our DFT code", "known_error": "In our tests on 61 crystals, our DFT code and VASP agreed within 0.05 eV on a centre and 1 point on a share nine times in ten, but another choice of orbitals often changes a share by 10 to 60% of itself, and typically moves a centre by 0.1 eV, or by 0.3 for an early metal's d and 0.7 for a metal's p."}, "notes": ["Our DFT code projects the states on free atoms' orbitals, made orthogonal by Löwdin's method, and our own script averages over energy, so counts and shares are approximate.", "A shell's centre is the mean energy of the middle 80% of its filled states, over all its element's atoms, and its marks are the means around their 10% and 90% points. Its count includes its share of the bonds, so a formally empty shell has one too.", "Energies are from the Fermi level, and states are counted down to −12 eV, or −17 for Ti 3d. A shell may have gaps between its marks, so its centre is a mean and needn't be a level. Weight in a distant band can pull a mark far out, and the centre too.", "Densities of states are of both spins, and are converged to about 5%, except beside narrow peaks and in dips. Those at the Fermi level are averaged over about 0.1 eV, so beside a steep edge they take in its tail.", "The rest of the states lies in shells that aren't named, such as most elements' outer s, or in no orbital, as between the atoms. Most metals' empty p shells aren't projected on, so their neighbours' counts and shares take in part of that weight."], "caution": "The crystal's structure or ground state is in some doubt; see the notes after the results.", "structure": {"cell": {"a": 6.704, "b": 7.403, "c": 6.703, "beta": 100.64}, "sites": [["Ti", "8f", 0.1264, 0.2448, 0.123], ["Pd", "4e", 0, 0.9157, 0.25], ["Cu", "4e", 0, 0.5729, 0.25], ["Cu", "8f", 0.2365, 0.412, 0.5]], "relaxed_in": "r²SCAN", "starting_structure": "a calculated one from the Alexandria database"}, "values": {"filled_shells": {"Ti 3d": {"electrons_per_atom": 3.0, "centre_eV": -1.66, "lower_mark_eV": -4.6, "upper_mark_eV": -0.2}, "Pd 4d": {"electrons_per_atom": 9.3, "centre_eV": -3.58, "lower_mark_eV": -4.9, "upper_mark_eV": -1.8}, "Cu 3d": {"electrons_per_atom": 9.7, "centre_eV": -3.09, "lower_mark_eV": -4.3, "upper_mark_eV": -1.9}}, "states_at_the_fermi_level_per_eV_per_atom": 0.84, "mean_states_per_eV_per_atom_in_ranges_from_the_fermi_level": {"−1.5 to 0 eV": 0.74, "−0.3 to 0 eV": 0.93, "0 to 0.3 eV": 0.62, "0 to 1.5 eV": 0.57}, "shares_at_the_fermi_level_percent": {"Ti 3d": 61, "Cu 3d": 8, "Pd 4d": 5, "the rest": 27}, "states_at_the_fermi_level_per_eV_per_atom_of_its_element": {"Ti 3d": 1.53, "Pd 4d": 0.24, "Cu 3d": 0.13}}, "ground_state": {"method": "r²SCAN", "program": "our DFT code", "energy_above_hull_meV_per_atom": 79, "magnetic_order": "antiferromagnetic"}, "notes_on_the_results": {"notes": ["Within 1.5 eV of the Fermi level the density of states, per eV and atom and averaged over about 0.1 eV, is highest (1.12) at the upper end of that range. Within 1.5 eV of the Fermi level it is lowest (0.39) at +0.80 eV.", "The remaining notes are on the crystal's structure and ground state.", "DFT often gives a metal weak moments that the real one lacks, so this one's may not be real."]}, "run_times": {"this_property": ["Our DFT code, r²SCAN single point with density of states (12 atoms, 294 k-points, 1,960-point k-mesh for the density of states, spin-polarised): 6.0 min on 16 vCPUs (Intel Xeon)."]}}